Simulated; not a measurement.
{"property": "XPS core-level shifts at a defect", "host": "wurtzite AlN", "formula": "AlN", "space_group": "P6_3mc", "defect": "B on a site of Al next to C on a site of N", "symbol": "B_Al–C_N(-1)", "charge": -1, "series": ["Core-level shifts of B in wurtzite AlN", "Core-level shifts of C in wurtzite AlN", "Core-level shifts of the host's atoms around a guest on a site of Al next to C on a site of N in wurtzite AlN"], "method": "Every value is calculated by DFT, and not measured, in the plane-wave PAW program VASP 6.6.1. The cell has 160 sites, on a lattice from r²SCAN in our DFT code, with one mean-value k-point, a cutoff of 410 eV and the PAW files Al_GW, B_GW, C and N. The start is the lowest state of this charge in an earlier search of many sites, shapes and spins, in r²SCAN and HSE06. Its relaxation is in the meta-GGA r²SCAN, as a closed shell. That state's bonds, charges and core levels are used to choose at most three atoms, within 5.5 Å of the defect. On that structure, r²SCAN, the screened hybrid HSE06 and the GGA PBEsol give each one's binding energy as the difference of two total energies (ΔSCF), without and with a whole core hole. Its electron leaves the cell, the valence electrons relax, and the atoms and the other core electrons are held. The hole has no spin, and there is no spin–orbit coupling. Such an energy holds a constant of the PAW file, so only its shift is given, from a reference in the same supercell. Our own code aligns each cell with the perfect one by its far atoms' core levels, and takes out the potential of a charged defect's images, as Kumagai and Oba's point charges (Phys. Rev. B 89, 195205) in the crystal's calculated static permittivity. Bader charges are from critic2, with the smooth valence density summed in the whole density's basins, so they can differ from all-electron ones. The warm-ups start from neutral atoms' density, which in a charged cell draws a harmless warning from VASP's mixer (BRMIX).", "definitions": "A positive shift is to a higher binding energy. It's that between two peaks of one sample, with one Fermi level, in the limit of few defects. A defect that moves the Fermi level also moves all the peaks together, which isn't counted. A charged defect's own potential is counted, with no screening by free carriers or by a nearby defect of the other sign. The initial-state part is from the Kohn–Sham core level in the ground state, and the screening part is the rest, which is negative where the electrons screen the hole better than at the reference. The final state is the one that an SCF with a closed shell reached, and there are no satellites, widths or intensities. Few atoms lie beside a dilute defect, so a shift doesn't show that its peak could be seen. A small v is a vacancy.", "lab_check": "This method missed its lab check, whose mark was a mean miss of 25%. On 36 shifts of a host's atom with one or two known bonds changed, r²SCAN's mean miss was 0.63 eV, or 56% of the measured shifts' mean size (59% in HSE06 and 52% in PBEsol). Of the 34 that were measured at 0.3 eV or more, it gave 33 the right sign and 1 almost no shift, but it gave the smaller shift of Si–H in silicon the wrong sign. All are lines of O, C, Si, Ge or As, so no metal's line was checked, and none was measured at a lone defect in a bulk crystal. They are of the same bond at a surface, at an interface or in a film, where its strain, screening and charge differ. Our shift was too large in 13 of the 14 where our defect was charged (mostly O–H), and too small in 15 of the 22 where it was neutral. On 6 shifts between two forms of a guest, mostly in heavily doped or implanted samples, r²SCAN's mean miss was 2.55 eV (89%), with every sign right. Most of that miss is from two shifts in SiO₂ between forms of opposite charge, which it made about 2.5 times too large.", "known_error": "In our tests in r²SCAN, a cell about twice as large moved 35 shifts at 16 charged defects by a mean 0.02 eV (1.5% of their mean size) and at most 0.08, and 12 shifts at 6 neutral ones by a mean 0.04 eV (6%) and at most 0.15, at a deep defect in silicon. A cutoff of 600 eV with harder PAW files for the light elements moved 20 shifts by a mean 0.01 eV (0.7%). Like atoms' core levels in the perfect cells differ by up to 0.04 eV, and mostly by under 0.01, so a shift of under 0.1 eV means little. Searching 61 defects again, with three times the random moves, found a lower state at 7 of their 183 stable charges (4%).", "notes": ["In our test on one pair of gas molecules, the frozen core of this PAW file for B made the B 1s shift 7% larger than all-electron ΔSCF's in PySCF.", "In our tests on a few gas molecules, the frozen core of this PAW file for Al put two Al 2p shifts a mean 0.15 eV (12%) off all-electron ΔSCF's in PySCF."], "lines": [{"line": "B 1s", "atom": "B1", "which": "the defect's own B", "neighbours_in_r²SCAN": "1 C at 1.63 Å and 3 N at 1.69 to 1.74 Å", "Bader_charge_in_r²SCAN_e": 2.01, "against": "the line of B_Al(0) in the same crystal", "shift_eV": {"r²SCAN": -1.47, "HSE06": -1.45, "PBEsol": -1.39}, "agreement_between_methods": "The three methods agree on the sign. They span 0.08 eV, or 6% of their mean size.", "parts_in_r²SCAN_eV": {"initial_state": -1.31, "screening": -0.16}, "alignment_and_images_included_in_r²SCAN_eV": -0.41, "reference_sites_in_r²SCAN": [{"neighbours": "4 N at 1.66 to 1.68 Å", "Bader_charge_e": 2.13}]}, {"line": "C 1s", "atom": "C2", "which": "the defect's own C", "neighbours_in_r²SCAN": "1 B at 1.63 Å and 3 Al at 1.94 to 1.95 Å", "Bader_charge_in_r²SCAN_e": -2.8, "against": "the line of C_N(-1) in the same crystal", "shift_eV": {"r²SCAN": 0.5, "HSE06": 0.49, "PBEsol": 0.46}, "agreement_between_methods": "The three methods agree on the sign. They span 0.04 eV, or 8% of their mean size.", "parts_in_r²SCAN_eV": {"initial_state": 0.48, "screening": 0.02}, "alignment_and_images_included_in_r²SCAN_eV": -0.05, "reference_sites_in_r²SCAN": [{"neighbours": "4 Al at 1.89 to 1.91 Å", "Bader_charge_e": -2.94}]}, {"line": "Al 2p", "atom": "Al6", "which": "the Al whose bonds the defect changes most, or one of several such, which is on or near a site of its own, 1.9 Å from the nearest part of the defect", "neighbours_in_r²SCAN": "3 N at 1.90 to 1.93 Å and 1 C at 1.94 Å", "Bader_charge_in_r²SCAN_e": 2.36, "against": "the line of Al in the perfect crystal", "shift_eV": {"r²SCAN": -1.18, "HSE06": -1.18, "PBEsol": -1.11}, "agreement_between_methods": "The three methods agree on the sign. They span 0.07 eV, or 6% of their mean size.", "parts_in_r²SCAN_eV": {"initial_state": -1.03, "screening": -0.15}, "alignment_and_images_included_in_r²SCAN_eV": -0.46, "reference_sites_in_r²SCAN": [{"neighbours": "4 N at 1.89 to 1.90 Å", "Bader_charge_e": 2.4}]}], "structure_in_r²SCAN": {"shape": "One B lies on a 4-fold site of Al, with 1 C at 1.63 Å and 3 N at 1.69 to 1.74 Å. One C lies on a 4-fold site of N, with 1 B at 1.63 Å and 3 Al at 1.94 to 1.95 Å. Those two atoms are 1.63 Å apart.", "largest_force_eV_per_Å": 0.02, "triplet_above_the_closed_shell_at_this_structure_and_k_point_eV": 4.79, "nearest_and_most_shifted_atoms": {"columns": "atom, x, y and z (Å from the defect's middle), Bader charge (e), and initial-state shift (eV; Al 2p, B 1s, C 1s and N 1s) from its own site in the perfect crystal, or for one of the defect's own atoms from its reference", "rows": ["B1 0.000 -0.770 0.262 +2.01 -1.31", "C2 0.000 0.770 -0.262 -2.80 +0.48", "N3 0.000 -0.832 1.955 -2.33 -0.39", "N4 1.407 -1.634 -0.299 -2.31 -0.31", "N5 -1.407 -1.634 -0.300 -2.31 -0.32", "Al6 -1.538 1.845 0.224 +2.36 -1.03", "Al7 1.537 1.846 0.223 +2.36 -1.03", "Al8 0.000 0.961 -2.207 +2.36 -0.98", "Al9 0.000 0.979 2.572 +2.40 -0.36", "Al10 1.535 -1.686 2.651 +2.40 -0.41", "Al11 -1.535 -1.686 2.651 +2.40 -0.41", "Al12 1.505 -1.657 -2.217 +2.39 -0.42", "Al13 -1.505 -1.658 -2.218 +2.39 -0.42", "Al14 3.042 -0.771 0.217 +2.39 -0.36", "Al15 -3.042 -0.771 0.216 +2.39 -0.36", "N16 0.000 -0.799 -2.913 -2.40 -0.76", "N17 1.585 1.914 2.141 -2.41 -0.64", "N18 -1.585 1.913 2.141 -2.41 -0.64", "N19 3.139 1.012 -0.373 -2.40 -0.63", "N20 -3.139 1.012 -0.373 -2.40 -0.63"]}, "references": {"B_Al(0)": "One B lies on a 4-fold site of Al, with 4 N at 1.66 to 1.68 Å.", "C_N(-1)": "One C lies on a 4-fold site of N, with 4 Al at 1.89 to 1.91 Å."}, "primitive_cell_Å": ["3.1071 0.0000 0.0000", "-1.5536 2.6908 0.0000", "0.0000 0.0000 4.9789"], "supercell_matrix": [[-4, 0, 0], [1, -2, 2], [2, 5, 0]], "nearest_image_Å": 12.4}, "run_times": ["r²SCAN relaxation in VASP, with core levels and a triplet's single point, 3 runs (160 atoms): 406 to 589 s each on 16 vCPUs (AMD EPYC).", "r²SCAN relaxation of the perfect cell in VASP, with core levels (160 atoms): 205 s on 16 vCPUs (AMD EPYC).", "r²SCAN single point in VASP, and its Bader charges in critic2, 4 runs (160 atoms): 167 to 316 s each on 16 vCPUs (AMD EPYC, Intel Xeon).", "r²SCAN single points without a core hole and with each, in VASP, from a semilocal warm-up, 5 runs (160 atoms): 252 to 933 s each on 16 vCPUs (AMD EPYC).", "HSE06 single point without a core hole, in VASP, from a semilocal warm-up, 4 runs (160 atoms): 448 to 636 s each on 16 vCPUs (AMD EPYC, Intel Xeon).", "HSE06 single point with a core hole, in VASP, from a semilocal warm-up, 7 runs (160 atoms): 383 to 764 s each on 16 vCPUs (AMD EPYC, Intel Xeon).", "PBEsol single points without a core hole and with each, in VASP, from a semilocal warm-up, 5 runs (160 atoms): 89 to 247 s each on 16 vCPUs (AMD EPYC, Intel Xeon).", "PBEsol single point without a core hole, in VASP, from a semilocal warm-up (160 atoms): 59 s on 16 vCPUs (Intel Xeon)."]}